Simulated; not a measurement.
{"formula": "GeWF6", "space_group": "R-3", "property": "effective masses", "method": {"name": "r²SCAN+U without spin–orbit coupling or phonons, as the bare bands' conductivity masses, averaged over each edge's carriers at 300 K", "program": "The DFT code and BoltzTraP2 26.3.1"}, "notes": ["A carrier's mass is the harmonic mean over directions.", "The distance to the next band is the least at one k-point, among the states within 0.1 eV of the edge.", "Spin–orbit coupling on its heavy atoms can change the masses markedly.", "The moments are held in their order, which a real crystal may have lost at 300 K. Another order, even of nearly the same energy, can halve or double a heavy mass.", "Values are capped at 50 mₑ. A heavier mass is only rough, and the interpolation's noise can make it far too light.", "These masses can depend strongly on the U, and with the same U two codes differed by a quarter in one of our tests. Real carriers in such a crystal may hop as small polarons, which are left out.", "The remaining notes are on the crystal's structure and ground state.", "The gap in r²SCAN+U may be too narrow, but a U on Mo or W can also open a gap in a crystal that is really a metal.", "The magnetic orders were compared without spin–orbit coupling, which is strong on W, and can change which is lowest.", "r²SCAN+U can choose the wrong magnetic order, or give one to a crystal that really has none."], "caution": "Some of these results are doubtful; see the notes after them.", "structure": {"cell": {"a": 5.228, "c": 15.26}, "sites": [["Ge", "3a", 0, 0, 0], ["W", "3b", 0, 0, 0.5], ["F", "18f", 0.0262, 0.37, 0.2451]], "relaxed_in": "r²SCAN+U (U = 3 eV on W)", "starting_structure": "a calculated one from the Alexandria database"}, "values": {"electron_mass_mₑ": 20, "electron_masses_by_direction_mₑ": {"in the ab plane": 14, "along c": "over 50"}, "electron_density_of_states_mass_mₑ": 22, "effective_density_of_conduction_states_at_300_K_per_cm3": 2.6e+21, "distance_to_the_next_conduction_band_of_its_spin_eV": 0.99, "hole_mass_mₑ": 8.9, "hole_masses_by_direction_mₑ": {"in the ab plane": 7.8, "along c": 13}, "hole_density_of_states_mass_mₑ": 10, "effective_density_of_valence_states_at_300_K_per_cm3": 8.4e+20, "distance_to_the_next_valence_band_of_its_spin_eV": 0.03}, "ground_state": {"method": "r²SCAN+U", "program": "dft", "energy_above_hull_meV_per_atom": 64, "magnetic_order": "antiferromagnetic", "kind_of_order_is_decided_in_this_method": false}, "notes_on_the_results": {"notes": ["Electrons: 13.9 mₑ in the ab plane and 120 along c, with a harmonic mean of 19.6. Their density-of-states mass, with all bands and valleys, is 21.9 mₑ. At the edge's own wavevector, the next band of its spin lies 0.99 eV higher. Among the states within 0.1 eV of the edge, that vertical distance is no smaller.", "The magnetic cell is twice as large as the crystal's primitive cell. That folds the bands, so the next band can be the same one, brought from another wavevector.", "The remaining notes are on the crystal's structure and ground state.", "The magnetic order is undecided, since the lowest states are too close to rank with confidence.", "The gap depends on the order: in r²SCAN+U and on the same k-points, another state, with a net moment of 2.0 μB per formula unit, has a gap that is 0.28 eV narrower."], "on_the_method": {"known_error": "We have no test on magnets or on bands as narrow as its electrons' and holes', whose masses depend strongly on the functional and the U, and whose real carriers often hop as small polarons."}}, "run_times": {"this_property": ["r²SCAN+U single point with band energies, 5 runs (16 atoms, 196 k-points, spin-polarised): from 11 s (bands at 1 k-point) to 44 s (bands at 320 k-points) on 16 vCPUs (AMD EPYC), summing to 2.1 min.", "BoltzTraP2, band interpolation and Boltzmann transport (16 atoms, 6 bands, 141 irreducible k-points): 4 s on 4 vCPUs (Intel Xeon).", "Together these used 34 vCPU-minutes."]}}